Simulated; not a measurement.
{"formula": "V5Cr4Ir", "space_group": "P4/mmm", "property": "Mössbauer parameters", "of": {"nucleus": "193Ir"}, "method": {"name": "r²SCAN", "program": "dft", "known_error": "These runs use the DFT code's usual PAW data, as the ground state did."}, "notes": ["The hyperfine field rests on the calculated magnetic order, leaves out its orbital and dipolar parts, which can be as large, and isn't given as a value. It has hardly been tested at this nucleus, and may be several times off.", "Spin–orbit coupling is left out, which can move the gradients at and beside Ir. In our tests it moved some heavy elements' by next to nothing, and Bi's in Bi₂Se₃ by over half.", "The gradients are those of the magnetic state, whose order, uneven filling of the orbitals or slight distortion can give a site a gradient or an asymmetry that the structure's symmetry forbids.", "The remaining notes are on the crystal's structure and ground state.", "r²SCAN puts the magnetic metals Cr, Fe and Co too low in energy beside many of their compounds, so one that has been made can seem unstable, most of all where that element is among its competing phases.", "r²SCAN can give a metal moments that are too large, or that the real one lacks, and can choose the wrong order."], "values": {"sites": {"Ir": {"isomer_shift_mm_per_s": 1.3, "quadrupole_splitting_mm_per_s": -1.71, "Vzz_1e21_V_per_m2": -11.1, "asymmetry": 0, "Vzz_axis": "along c", "contact_hyperfine_field_T": null}}}, "structure": {"cell": {"a": 2.943, "c": 14.824}, "sites": [["V", "1a", 0, 0, 0], ["V", "2g", 0, 0, 0.198], ["V", "2g", 0, 0, 0.391], ["Cr", "2h", 0.5, 0.5, 0.0992], ["Cr", "2h", 0.5, 0.5, 0.298], ["Ir", "1d", 0.5, 0.5, 0.5]], "relaxed_in": "r²SCAN", "starting_structure": "a calculated one from the Alexandria database"}, "ground_state": {"method": "r²SCAN", "program": "dft", "energy_above_hull_meV_per_atom": 102, "magnetic_order": "ferrimagnetic"}, "notes_on_the_results": {"notes": ["The parameters are for atoms at rest. Velocities are for the γ ray of 73 keV. The splitting has the sign of eQVzz, for the ground level's tabulated quadrupole moment Q of +751 mb (Stone, IAEA, INDC(NDS)-0833, 2021).", "At Ir the calculation gives a contact hyperfine field of +37.0 T, counted as positive along the crystal's net spin moment.", "By Löwdin's projections in the DFT code, Ir's d orbitals hold 7.94 electrons, and dxy + dx²−y² − (dxz + dyz)/2 − dz² is +0.02, with z along the axis of Vzz. These counts move charge from anions to cations, so they compare only between sites with like neighbours, and to about 0.03 electron. A positive imbalance makes Vzz more positive, but uneven p orbitals, which aren't counted, often outweigh it.", "The isomer shift is against Ir metal, from the density at the nucleus by a straight line that is fitted to the measured shifts of 7 sites. So few sites make the known error itself unsure, and five of them are complex ions, which we calculated in salts of our own choice."]}, "run_times": {"this_property": ["r²SCAN single point with electric field gradients (10 atoms, 3,136 k-points, spin-polarised): 2.0 min on 16 vCPUs (Intel Xeon).", "r²SCAN single point with electric field gradients on a coarser k-mesh as a check (10 atoms, 1,350 k-points, spin-polarised): 5.5 min on 4 vCPUs (Intel Xeon).", "r²SCAN single point (10 atoms, 676 k-points, spin-polarised): 1.9 min on 4 vCPUs (AMD EPYC).", "Together these used 62 vCPU-minutes."]}}